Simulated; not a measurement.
{"formula": "MgFe2(PO4)2", "space_group": "P1", "property": "orbital make-up of the electronic states", "method": {"name": "r²SCAN+U (U = 2.5 eV on Fe), with Löwdin's projections of the states", "program": "our DFT code", "known_error": "In our tests on eleven compounds of Cr to Ni, VASP's U, which acts on other orbitals than our DFT code's, gave the d states 1 to 9 points more of the valence edge, in one made the lowest empty state another band's, and moved the d states' centre up by up to 0.4 eV and the anion's p down by up to 0.6 in the five where those were compared, while another choice of orbitals often changes a share by 10 to 60% of itself."}, "notes": ["Our DFT code projects the states on free atoms' orbitals, made orthogonal by Löwdin's method, and our own script averages over energy, so counts and shares are approximate.", "A shell's centre is the mean energy of the middle 80% of its filled states, over all its element's atoms, and its marks are the means around their 10% and 90% points. Its count includes its share of the bonds, so a formally empty shell has one too.", "What a shell has below the lowest energy that is counted, as in the 2s bands of N, O and F, is left out, so its count can be short.", "Energies are from the valence-band top, and states are counted down to −12 eV. A shell may have gaps between its marks, so its centre is a mean and needn't be a level. Weight in a distant band can pull a mark far out, and the centre too.", "The U lowers the filled states of the shell that it acts on and raises the empty ones, so these figures depend on its size.", "The shares of the highest filled and the lowest empty state are means over any states that are degenerate with them. Those within 0.3 eV can differ, since a flatter band nearby can outweigh that state.", "The rest of the states lies in shells that aren't named, such as most elements' outer s, or in no orbital, as between the atoms. Most metals' empty p shells aren't projected on, so their neighbours' counts and shares take in part of that weight.", "The remaining notes are on the crystal's structure and ground state.", "In our tests on oxides, the gap in r²SCAN with a U missed measured ones by 0.5 eV on average, and was about as often too wide as too narrow.", "r²SCAN+U can choose the wrong magnetic order, or give one to a crystal that really has none."], "caution": "The crystal's structure or ground state is in some doubt; see the notes after the results.", "values": {"filled_shells": {"Fe 3d": {"electrons_per_atom": 6.2, "centre_eV": -3.58, "lower_mark_eV": -6.4, "upper_mark_eV": -0.5}, "P 3p": {"electrons_per_atom": 1.0, "centre_eV": -7.07, "lower_mark_eV": -8.0, "upper_mark_eV": -4.4}, "O 2p": {"electrons_per_atom": 5.1, "centre_eV": -4.8, "lower_mark_eV": -8.1, "upper_mark_eV": -2.3}}, "shares_within_0.3_eV_of_the_valence_band_top_percent": {"Fe 3d": 92, "O 2p": 7, "the rest": 1}, "shares_within_0.3_eV_of_the_conduction_band_bottom_percent": {"Fe 3d": 92, "O 2p": 3, "P 3p": 1, "the rest": 5}, "shares_of_the_highest_filled_state_percent": {"Fe 3d": 92, "O 2p": 7, "the rest": 1}, "shares_of_the_lowest_empty_state_percent": {"Fe 3d": 82, "O 2p": 2, "P 3p": 1, "the rest": 15}}, "structure": {"cell": {"a": 4.986, "b": 5.132, "c": 6.54, "alpha": 74.91, "beta": 87.43, "gamma": 67.2}, "sites": [["Mg", "1a", 0, 0, 0], ["Fe", "1a", 0.2293, 0.2887, 0.3586], ["Fe", "1a", 0.6544, 0.7954, 0.747], ["P", "1a", 0.3198, 0.4079, 0.8433], ["P", "1a", 0.5993, 0.6791, 0.2756], ["O", "1a", 0.1148, 0.7362, 0.7689], ["O", "1a", 0.1995, 0.2625, 0.0402], ["O", "1a", 0.3011, 0.6762, 0.2246], ["O", "1a", 0.333, 0.2319, 0.6812], ["O", "1a", 0.5612, 0.8789, 0.4261], ["O", "1a", 0.6327, 0.3889, 0.8812], ["O", "1a", 0.7178, 0.8057, 0.0682], ["O", "1a", 0.8104, 0.3692, 0.3843]], "relaxed_in": "r²SCAN+U (U = 2.5 eV on Fe)", "starting_structure": "a calculated one from the Materials Project"}, "ground_state": {"method": "r²SCAN+U", "program": "our DFT code", "energy_above_hull_meV_per_atom": 37, "magnetic_order": "antiferromagnetic"}, "notes_on_the_results": {"notes": ["The remaining notes are on the crystal's structure and ground state.", "The electrons with a U may settle in several states, and this is the lowest that a search found in this cell."]}, "run_times": {"this_property": ["Our DFT code, r²SCAN+U single point with density of states (26 atoms, 80 k-points, 720-point k-mesh for the density of states, spin-polarised): 6.3 min on 16 vCPUs (AMD EPYC)."]}}